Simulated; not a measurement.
{"material": "amorphous Mo₅₈Ti₁₆Al₁₄Nb₁₂", "nominal_atomic_percent": {"Al": 14.0, "Mo": 58.0, "Nb": 12.0, "Ti": 16.0}, "how_its_cells_were_made": "The learned potential PET-MAD-S 1.6 cooled 6 melts of about 100 atoms (starting temperature 2400 to 2700 K) at 26 to 86 K/ps, with its pressure corrected to DFT's, to 45% of their starting temperature, and then to 300 K in a few ps. VASP, in r²SCAN at one k-point, without spin, then relaxed each glass's atoms and volume at 0 K. So fast a quench leaves more disorder than a real glass has, and the composition may really crystallise or unmix.", "cell": "Number 3 of 6. One cell's values scatter about the glass's.", "atoms_in_the_cell": {"Al": 14, "Mo": 58, "Nb": 12, "Ti": 16}, "structure": {"method": "A learned potential's quench, relaxed in r²SCAN by VASP.", "cubic_cell_side_angstrom": 11.778, "positions_angstrom": {"Al": [[0.95, 3.03, 0.74], [10.61, 0.29, 5.56], [11.32, 3.25, 10.05], [2.86, 1.97, 2.7], [7.47, 4.06, 6.49], [10.63, 8.93, 3.04], [6.26, 8.9, 4.52], [8.12, 7.92, 2.99], [4.31, 0.06, 11.07], [2.42, 4.6, 3.36], [5.38, 2.14, 6.65], [9.13, 5.11, 1.2], [5.01, 4.73, 4.69], [8.27, 0.44, 10.08]], "Mo": [[11.44, 5.36, 11.53], [3.77, 9.72, 4.09], [4.76, 9.18, 11.07], [7.6, 1.99, 8.17], [1.27, 7.11, 3.75], [2.61, 5.73, 5.8], [2.73, 6.36, 8.23], [1.74, 0.74, 10.99], [3.11, 0.71, 6.86], [9.26, 8.08, 5.56], [6.56, 11.23, 3.18], [9.15, 4.15, 3.81], [10.23, 2.64, 1.49], [4.79, 4.07, 1.78], [10.27, 1.55, 8.34], [7.26, 8.88, 9.49], [11.47, 8.07, 10.59], [2.41, 5.4, 0.94], [8.53, 10.2, 1.88], [1.06, 0.43, 1.55], [8.52, 0.68, 0.93], [10.85, 11.54, 2.97], [5.67, 6.8, 9.67], [3.08, 8.29, 1.54], [5.7, 8.96, 1.91], [4.34, 8.76, 8.56], [8.81, 10.37, 4.62], [7.29, 7.86, 0.2], [0.23, 4.61, 4.94], [6.78, 2.74, 4.23], [5.49, 1.36, 1.7], [3.13, 2.83, 5.15], [10.26, 6.47, 3.75], [6.2, 2.12, 11.12], [1.17, 1.52, 8.76], [11.64, 4.97, 2.28], [5.14, 4.93, 7.43], [3.48, 2.5, 0.17], [6.73, 5.71, 2.5], [11.26, 10.28, 0.62], [2.9, 3.57, 7.64], [6.87, 4.18, 9.26], [0.32, 7.03, 6.41], [1.26, 8.64, 8.52], [2.37, 6.94, 10.67], [9.77, 7.63, 0.91], [4.77, 0.88, 4.27], [1.93, 4.08, 10.1], [0.3, 4.11, 7.52], [9.42, 4.31, 8.49], [6.76, 5.04, 11.7], [7.6, 6.5, 7.71], [0.76, 2.02, 6.25], [2.39, 8.95, 6.11], [9.81, 5.6, 6.39], [8.79, 1.27, 3.63], [11.56, 9.54, 5.36], [11.71, 10.69, 9.67]], "Nb": [[7.17, 9.2, 7.01], [11.74, 2.3, 3.68], [10.06, 8.23, 8.22], [2.91, 10.89, 8.89], [4.11, 6.98, 3.5], [1.81, 11.75, 4.59], [7.21, 6.33, 5.08], [5.92, 11.39, 8.78], [9.22, 9.71, 10.88], [4.35, 4.56, 10.46], [9.74, 2.76, 5.97], [4.76, 7.49, 6.33]], "Ti": [[8.83, 6.42, 10.27], [6.61, 10.89, 0.04], [0.55, 7.57, 1.24], [7.54, 0.47, 6.06], [4.79, 6.68, 0.62], [4.88, 10.67, 6.26], [2.06, 9.7, 11.42], [10.78, 0.86, 11.12], [11.72, 6.05, 9.01], [8.81, 3.15, 10.93], [9.31, 10.79, 7.78], [4.2, 1.94, 9.16], [3.73, 11.15, 1.83], [1.4, 9.74, 2.86], [7.44, 3.07, 1.72], [0.57, 11.02, 7.27]]}}, "density": {"method": "The volume that VASP's r²SCAN gave after the learned potential's quench.", "known_error": "Against 31 measured amorphous metals it was 3% high on average, and its root-mean-square error in a change was 9%.", "g_per_cm3": 7.95}, "resistivity": {"method": "Calculated by the Kubo–Greenwood formula, in r²SCAN without spin, by our plane-wave PAW DFT code, at 500 eV on a shifted 3×3×3 mesh. The formula's delta function is broadened to a half-width of 0.1 eV at 1/e of its height. The conductivity is averaged over the axes. The structure is VASP's relaxed one, with no thermal motion, so the temperature enters only by the Fermi function. Spin–orbit coupling, localisation beyond the cell, and a real sample's impurities, voids and surfaces are left out.", "known_error": "It narrowly missed our bar on 93 measured amorphous metals with under 40% of Mn, Fe and Co. It was about 10% low on average, and the root-mean-square error of the logarithm was 26% (32% among films), against 53% for one constant. By a split made afterwards, the 71 that are based on transition metals give 21% against 28%, with 83% of clearly different pairs in the right order, where our bar is 85%. All ten that measure over 300 µΩ cm came out at 0.4 to 0.7 of that. Only one of the 93 held nitrogen, and none was a boride or phosphide of an early transition metal.", "cautions": ["Some of these results are doubtful; see the notes after them."], "at_300_k_microohm_cm": 141.0, "at_other_broadenings_microohm_cm": {"0.05 eV": 150.0, "0.2 eV": 134.0, "0.4 eV": 128.0}, "notes_on_the_results": {"cautions": ["In this cell, the program found no broadening at which the conductivity is level at 300 K.", "Among the checked alloys that were calculated at 100 to 200 µΩ cm, one constant did as well as this method (22%), so a small difference from another such alloy may not be real."]}}, "density_of_states": {"method": "Our sums over the same levels, in r²SCAN without spin, by our plane-wave PAW DFT code, each broadened by exp(−x²/s²) with s = 0.15 eV, and counting both spins.", "known_error": "It wasn't checked against measurements. A measured Sommerfeld coefficient is larger than the bare one, by the electrons' coupling to vibrations and spins.", "at_the_fermi_level_per_ev_and_atom": 0.79}, "run_times": ["r²SCAN ground state and Kubo–Greenwood sums in our DFT code (100 atoms): 245 s on 16 vCPUs (AMD EPYC)."]}